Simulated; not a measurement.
{"series": "Ir(CH2CHCCH2)(Cp)* (Cp is cyclopentadienyl, C5H5), on the clean faces of conductors", "what_changes": "the face", "about": "These values are gathered from the members' own records, and the series may have further members that aren't given here. A pair of members is compared in the methods that have both. The methods disagree on it if two put it in opposite orders, each by more than any stated margin, and it's otherwise too close to tell if one is within that margin. Signs are counted likewise. A percentage is null where the mean size is within the margin. Agreement between methods doesn't show that they're right.", "quantities": [{"quantity": "the energy of Ir(solid) + 9 CH4(g) → Ir(CH2CHCCH2)(Cp)* + 13 H2(g), in eV", "methods_and_checks": ["Plane-wave PAW DFT. rev-vdW-DF2 made the structures and vibrations, from starts that learned potentials proposed, and r²SCAN+rVV10, optB88-vdW and RPBE are single points on those structures. optB88-vdW is close kin to rev-vdW-DF2, so their agreement shows little, and RPBE has no dispersion, so it binds large fragments too weakly. A star marks what is adsorbed. Each fragment is alone in its cell on a clean face, where a film that grows is crowded and rough. Energies are electronic, with no zero-point energy unless they say so. Against 9 binding energies of H, O and small molecules on Ru, Rh and Ir, derived from measurements, the mean absolute error was 0.33 eV (29% of the mean size) in rev-vdW-DF2, 0.49 (43%) in r²SCAN+rVV10, 0.33 (29%) in optB88-vdW and 0.29 (25%) in RPBE. In rev-vdW-DF2, all of them were too strong. RPBE's error is mostly that of NH₃ and two alkanes, which it binds too weakly or not at all. In rev-vdW-DF2, 7 differences between them of over 0.2 eV (0.61 on average) were 25% off, and 100% had the right sign. So rev-vdW-DF2 missed our pass mark (0.2 eV and 25%, with differences under 50% off and 85% right in sign). Trends between faces are barely tested. No measured case had a halogen, a precursor or a large ligand, or was on Mo or a compound. In all 26 whole reactions that were checked against tabulated enthalpies (of metal halides, carbonyls and RuO₄), all four methods put the way from the gaseous precursor to the film too far uphill, by a mean 1.6 to 1.9 eV a molecule (47% to 57% of the mean size). Their spread doesn't show this error, and how it's shared among the steps is unknown."], "members": [{"member": "Ir(111)", "rev-vdW-DF2": 7.7, "r²SCAN+rVV10": 8.47, "optB88-vdW": 7.78, "RPBE": 10.72}, {"member": "Ir(211)", "rev-vdW-DF2": 6.42, "r²SCAN+rVV10": 7.07, "optB88-vdW": 6.59, "RPBE": 9.63}], "agreement": {"margin": 0.05, "all methods but RPBE": {"on_each_member's_sign": {"agree": 2, "disagree": 0}, "on_each_pair's_order": {"agree": 1, "disagree": 0}}, "all methods": {"on_each_member's_sign": {"agree": 2, "disagree": 0}, "on_each_pair's_order": {"agree": 1, "disagree": 0}}, "r²SCAN+rVV10 against rev-vdW-DF2": {"on_each_member's_sign": {"agree": 2, "disagree": 0}, "on_each_pair's_order": {"agree": 1, "disagree": 0}, "mean_difference": 0.71, "mean_absolute_difference_as_percent_of_the_mean_size": 10.1, "mean_absolute_difference_in_changes_between_members_as_percent_of_their_mean_size": 9.4}, "optB88-vdW against rev-vdW-DF2": {"on_each_member's_sign": {"agree": 2, "disagree": 0}, "on_each_pair's_order": {"agree": 1, "disagree": 0}, "mean_difference": 0.125, "mean_absolute_difference_as_percent_of_the_mean_size": 1.8, "mean_absolute_difference_in_changes_between_members_as_percent_of_their_mean_size": 7.0}, "RPBE against rev-vdW-DF2": {"on_each_member's_sign": {"agree": 2, "disagree": 0}, "on_each_pair's_order": {"agree": 1, "disagree": 0}, "mean_difference": 3.12, "mean_absolute_difference_as_percent_of_the_mean_size": 44.1, "mean_absolute_difference_in_changes_between_members_as_percent_of_their_mean_size": 14.8}}}]}